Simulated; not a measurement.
{"formula": "GeO", "space_group": "Pca2_1", "property": "one free layer's structure and bands, and the energy to peel it off the crystal", "method": {"name": "r²SCAN+rVV10, with HSE06 for the gap that is marked so", "program": "dft", "known_error": "In our tests its exfoliation energies lay within the wide scatter of measurements for three crystals and 35% under the one measurement for a fourth, the gaps of 11 monolayers were on average a fifth narrower than tunnelling spectra give on a substrate (which itself narrows them), and the ionisation energies of three dichalcogenides were within 0.15 eV of the usual values on a substrate, so that with the narrow gaps their affinities came out 0.4 to 0.6 eV too large, while wide-gap BN's ionisation energy was 1.5 eV too small. Those tests were all without HSE06."}, "notes": ["The layer's values leave out spin–orbit coupling.", "The layer was relaxed with about 14 Å of vacuum between its images, keeping its symmetry, and wasn't tested for distortions or unstable vibrations. Its cell is converged to about 0.3% by its stress, with any steps made between relaxations in fixed cells.", "The space group and the ground state are the bulk crystal's, as are the sizes of the errors in the later notes, though their warnings about the method hold for the layer too.", "The remaining notes are on the crystal's structure and ground state.", "The gap in r²SCAN+rVV10 is typically 20 to 30% too narrow, by our tests."], "caution": "Some of these results are doubtful; see the notes after them.", "structure": {"free_layer": {"layer_group_in_its_standard_setting": "pb2_1a", "cell": {"a": 4.737, "b": 5.129, "gamma": 90.0}, "columns": ["element", "x", "y", "height_Å"], "atoms": [["Ge", 0.0652, 0.9565, -1.155], ["Ge", 0.5652, 0.5435, -1.155], ["Ge", 0.0652, 0.4565, 1.155], ["Ge", 0.5652, 0.0435, 1.155], ["O", 0.4348, 0.8786, -0.475], ["O", 0.9348, 0.6214, -0.475], ["O", 0.4348, 0.3786, 0.475], ["O", 0.9348, 0.1214, 0.475]], "relaxed_in": "r²SCAN+rVV10"}, "bulk_crystal": {"cell": {"a": 5.054, "b": 5.268, "c": 4.739}, "sites": [["Ge", "4a", 0.0372, 0.22, 0], ["O", "4a", 0.1232, 0.0951, 0.369]], "relaxed_in": "r²SCAN+rVV10", "starting_structure": "a guess, made by putting other elements into another crystal's structure, and relaxing or resizing it with learned potentials"}}, "values": {"exfoliation_energy_meV_per_Å2": 20.8, "exfoliation_energy_meV_per_atom": 62, "layer_band_gap_eV": 3.65, "layer_gap_is_direct": false, "layer_least_direct_gap_eV": 3.84, "layer_valence_top_at": "Γ", "layer_conduction_bottom_at": "a point 0.7 of the way from Γ to S", "layer_band_gap_hse06_eV": 4.32, "layer_ionisation_energy_eV": 6.15, "layer_electron_affinity_eV": 2.49, "layer_magnetic_order": "none", "layer_thickness_between_outermost_nuclei_Å": 2.31, "layer_strain_when_freed_percent": {"least": 0.0, "greatest": 1.5}, "layer_spacing_in_the_crystal_Å": 5.27, "shortest_contact_between_layers_Å": 3.75}, "ground_state": {"method": "r²SCAN+rVV10", "program": "dft", "energy_above_hull_meV_per_atom": 170, "magnetic_order": "none"}, "notes_on_the_results": {"notes": ["Where the edges lie is less sure than the gap, since other valleys may come close.", "In HSE06, by the DFT code, at the same positions and without spin–orbit coupling, the layer's gap is 4.32 eV, indirect by 0.20 eV. The crystal's gap in HSE06 is 2.71 eV.", "The shortest contact between the crystal's layers is Ge–O, which may be partly a chemical bond, unlike those in the van der Waals crystals of our tests."]}, "run_times": {"this_property": ["r²SCAN+rVV10 single point, 8 runs (8 atoms): from 7 s (150 k-points) to 27 s (25 k-points, cell with vacuum) on 4 vCPUs (Intel Xeon), summing to 2.1 min.", "r²SCAN+rVV10 relaxation in a fixed cell, 4 runs (8 atoms, 25 k-points, cell with vacuum): from 46 s to 2.0 min (both of those: 5 steps) on 4 vCPUs, summing to 5.2 min.", "r²SCAN+rVV10 single point with band energies (8 atoms, 25 k-points, bands at 58 k-points, cell with vacuum): 8 s on 16 vCPUs (AMD EPYC).", "r²SCAN+rVV10 single point with band energies (8 atoms, 25 k-points, bands at 23 k-points, cell with vacuum): 25 s on 4 vCPUs (Intel Xeon).", "HSE06 single point with band energies, 2 runs (8 atoms): 40 s (12 k-points, bands at 3 k-points, cell with vacuum) and 46 s (5×5×5 k-mesh, bands at 2 k-points) on 16 vCPUs (AMD EPYC).", "Together these used 56 vCPU-minutes."]}}